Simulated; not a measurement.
{"formula": "Cr3Fe4", "space_group": "I4/mmm", "property": "altermagnetism and spin splitting", "method": {"name": "r²SCAN", "program": "dft", "known_error": "Its classing of a given order agreed with a second analysis for all 137 antiferromagnets in our tests, so it is as sure as the calculated order and structure."}, "notes": ["The remaining notes are on the crystal's structure and ground state.", "r²SCAN puts the magnetic metals Cr, Fe and Co too low in energy beside many of their compounds, so one that has been made can seem unstable, most of all where that element is among its competing phases.", "r²SCAN can give a metal moments that are too large, or that the real one lacks, and can choose the wrong order."], "structure": {"cell": {"a": 2.919, "c": 20.065}, "sites": [["Cr", "2a", 0, 0, 0], ["Cr", "4e", 0, 0, 0.2864], ["Fe", "4e", 0, 0, 0.1392], ["Fe", "4e", 0, 0, 0.4284]], "relaxed_in": "r²SCAN", "starting_structure": "a calculated one from the Alexandria database"}, "values": {"is_altermagnet": false, "largest_spin_moment_within_a_sphere_μB": 2.76}, "ground_state": {"method": "r²SCAN", "program": "dft", "energy_above_hull_meV_per_atom": 164, "magnetic_order": "antiferromagnetic"}, "notes_on_the_results": {"notes": ["In the calculated order, spins are parallel out to 2.47 Å, and opposed in all of the Cr1–Fe2 pairs at 2.51 Å and in all of the Cr2–Cr2 pairs at 2.53 Å. An element's sites are numbered as they come in the structure. The real crystal's pattern can be another.", "It isn't an altermagnet, since a translation takes one spin's atoms to the other's, which makes the two spins' bands the same at every k-point. None of the orders that were searched is one."]}}